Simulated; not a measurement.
{"formula": "MnF4", "space_group": "Cmce", "property": "magnetic ground state among collinear orders", "method": {"name": "r²SCAN+U+rVV10 (U = 1.7 eV on Mn)", "program": "dft", "known_error": "On oxides and halides with a U in our tests, it told rightly whether a magnet has a net moment or is an antiferromagnet in 158 of 184, missed measured ordered moments by 0.3 μB on average, and gave an order to 10 of 11 that really have none. Its competing phases and elements may have used any of our builds. Put on one zero, their energies agreed within 0.13 meV per atom in nine of ten, but about one magnetic run in fifty ended in another state."}, "notes": ["The moments are spins alone, and a site's is that within a sphere whose radius is about 0.4 of its atom's shortest bond.", "A label such as F2 counts that element's sites, in the structure's order.", "In our tests on five chlorides and bromides, the gap in r²SCAN with a U was up to 1.5 eV too narrow. We have tested no fluoride, whose gap may be several eV too narrow."], "caution": "Some of these results are doubtful; see the notes after them.", "structure": {"cell": {"a": 5.269, "b": 9.44, "c": 4.481}, "sites": [["Mn", "4a", 0, 0, 0], ["F", "8e", 0.25, 0.0749, 0.25], ["F", "8f", 0, 0.1564, 0.7977]], "relaxed_in": "r²SCAN+U+rVV10 (U = 1.7 eV on Mn)", "starting_structure": "a calculated one from the Materials Project"}, "values": {"magnetic_order": "antiferromagnetic", "kind_of_order_is_decided_in_this_method": true, "net_moment_μB_per_formula_unit": 0.0, "site_moments_μB": {"Mn": [2.35, -2.35], "F2": [0.11, -0.11]}, "list_of_orders": [{"order": "spins opposed in all of the Mn–Mn pairs at 3.46 Å and none at 5.22 Å", "energy_meV_per_magnetic_atom": -8.8}, {"order": "the ground state's order (spins opposed in all of the Mn–Mn pairs at 3.46 Å and all at 5.22 Å)", "energy_meV_per_magnetic_atom": -8.7}, {"order": "spins opposed in half of the Mn–Mn pairs at 3.46 Å, half at 5.22 Å and all at 5.27 Å", "energy_meV_per_magnetic_atom": -5.2}, {"order": "spins opposed in half of the Mn–Mn pairs at 3.46 Å, half at 5.22 Å and none at 5.27 Å", "energy_meV_per_magnetic_atom": -4.5}, {"order": "parallel spins", "energy_meV_per_magnetic_atom": 0}]}, "ground_state": {"method": "r²SCAN+U+rVV10", "program": "dft", "energy_above_hull_meV_per_atom": 55}, "notes_on_the_results": {"notes": ["By their coarse meshes of k-points, the list's energies can be several meV off.", "The crystal's relaxation began in space group P2_1/c with 10 atoms in the primitive cell, and ended within 0.03 Å of the higher symmetry of space group Cmce.", "The crystal lies 55 meV per atom above another structure of this formula, one from the Materials Project in space group I4_1/a.", "Spins are opposed in all of the Mn–Mn pairs at 3.46 Å and in none at 4.48 Å. The spins form alternating (110) layers, 2.3 Å apart.", "No state is clearly lower than this one, of those found from nine collinear starts. The list's distances and energies, per Mn, are from rougher runs with fewer k-points, on the structure relaxed from parallel spins. With the two compared states relaxed and with the full k-points, this state lies 8.8 meV per Mn below parallel spins. The list leaves out further states, from 0.0 up."]}}